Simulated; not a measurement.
{"formula": "Ni3V2O8", "space_group": "Cmce", "property": "shifts of the vibrations at Γ with pressure", "method": {"name": "harmonic modes at Γ, from force constants by displacements in r²SCAN+U, in cells with 2% less and more volume, with the shape and atoms relaxed, in the same magnetic order", "program": "The DFT code, with our own scripts for the modes and their slopes", "known_error": "We haven't tested a magnet's slopes against measurement, but in 14 insulators without moments, half of 62 measured slopes, all under 10 cm⁻¹ per GPa, were met within 0.4."}, "notes": ["A Grüneisen parameter is −d ln ν/d ln V, and a slope is that times the frequency over the bulk modulus, both at zero pressure and 0 K.", "In our tests, two codes' Grüneisen parameters differed by up to 0.15 for lines above 170 cm⁻¹, and mostly by up to 0.4 for those from 90 to 150, and none under 90 was compared. For a line near 90 cm⁻¹ that pressure softens fast, they were −5.9 and −4.4.", "Polar modes are taken at their transverse frequencies.", "The magnetic order lowers the symmetry, and so splits some lines. Their means are given.", "The remaining notes are on the crystal's structure and ground state.", "In our tests on oxides of divalent Mn or Ni, the gap in r²SCAN with a U was mostly too narrow, by up to 1.8 eV.", "r²SCAN+U can choose the wrong magnetic order, or give one to a crystal that really has none."], "caution": "The crystal's structure or ground state is in some doubt; see the notes after the results.", "values": {"highest_mode_slope_cm-1_per_GPa": 3.1, "highest_mode_gruneisen_parameter": 0.5, "least_gruneisen_parameter_of_modes_from_50_cm-1": 0.1, "modes": [{"frequency_cm-1": 125, "symmetry": "Ag", "allowed_in": "Raman", "gruneisen_parameter": 0.1, "slope_cm-1_per_GPa": 0.1, "kinetic_energy_and_motion": "Ni 53%, V 24%, O 23%"}, {"frequency_cm-1": 136, "symmetry": "B1g", "allowed_in": "Raman", "gruneisen_parameter": 0.5, "slope_cm-1_per_GPa": 0.5, "kinetic_energy_and_motion": "Ni 73%, O 24%"}, {"frequency_cm-1": 148, "symmetry": "Au", "allowed_in": "neither Raman nor infrared", "gruneisen_parameter": 0.4, "slope_cm-1_per_GPa": 0.4, "kinetic_energy_and_motion": "Ni 43%, V 31%, O 25%"}, {"frequency_cm-1": 149, "symmetry": "B1u", "allowed_in": "infrared", "gruneisen_parameter": 0.6, "slope_cm-1_per_GPa": 0.6, "kinetic_energy_and_motion": "Ni 74%, O 22%"}, {"frequency_cm-1": 154, "symmetry": "B3u", "allowed_in": "infrared", "gruneisen_parameter": 1.0, "slope_cm-1_per_GPa": 1.1, "kinetic_energy_and_motion": "Ni 86%"}, {"frequency_cm-1": 160, "symmetry": "B1g", "allowed_in": "Raman", "gruneisen_parameter": 0.8, "slope_cm-1_per_GPa": 0.9, "kinetic_energy_and_motion": "V 51%, O 45%; shifts VO₄ groups"}, {"frequency_cm-1": 169, "symmetry": "B2g", "allowed_in": "Raman", "gruneisen_parameter": 1.1, "slope_cm-1_per_GPa": 1.3, "kinetic_energy_and_motion": "V 36%, Ni 33%, O 30%; shifts VO₄ groups"}, {"frequency_cm-1": 174, "symmetry": "Au", "allowed_in": "neither Raman nor infrared", "gruneisen_parameter": 1.2, "slope_cm-1_per_GPa": 1.5, "kinetic_energy_and_motion": "Ni 86%"}, {"frequency_cm-1": 178, "symmetry": "B2u", "allowed_in": "infrared", "gruneisen_parameter": 0.84, "slope_cm-1_per_GPa": 1.1, "kinetic_energy_and_motion": "Ni 82%, O 17%"}, {"frequency_cm-1": 180, "symmetry": "B1g", "allowed_in": "Raman", "gruneisen_parameter": 0.79, "slope_cm-1_per_GPa": 1.0, "kinetic_energy_and_motion": "Ni 83%, O 17%"}, {"frequency_cm-1": 187, "symmetry": "B2g", "allowed_in": "Raman", "gruneisen_parameter": 1.0, "slope_cm-1_per_GPa": 1.3, "kinetic_energy_and_motion": "Ni 49%, O 39%"}, {"frequency_cm-1": 187, "symmetry": "B1u", "allowed_in": "infrared", "gruneisen_parameter": 0.49, "slope_cm-1_per_GPa": 0.7, "kinetic_energy_and_motion": "Ni 38%, V 36%, O 26%; shifts VO₄ groups"}, {"frequency_cm-1": 190, "symmetry": "B3g", "allowed_in": "Raman", "gruneisen_parameter": 0.46, "slope_cm-1_per_GPa": 0.6, "kinetic_energy_and_motion": "Ni 65%, V 19%, O 15%"}, {"frequency_cm-1": 204, "symmetry": "B3u", "allowed_in": "infrared", "gruneisen_parameter": 0.58, "slope_cm-1_per_GPa": 0.8, "kinetic_energy_and_motion": "Ni 71%, V 18%"}, {"frequency_cm-1": 204, "symmetry": "B2u", "allowed_in": "infrared", "gruneisen_parameter": 0.38, "slope_cm-1_per_GPa": 0.5, "kinetic_energy_and_motion": "V 39%, Ni 31%, O 31%; shifts VO₄ groups"}, {"frequency_cm-1": 208, "symmetry": "B3g", "allowed_in": "Raman", "gruneisen_parameter": 0.17, "slope_cm-1_per_GPa": 0.2, "kinetic_energy_and_motion": "V 44%, Ni 32%, O 23%; shifts VO₄ groups"}, {"frequency_cm-1": 218, "symmetry": "Ag", "allowed_in": "Raman", "gruneisen_parameter": 1.44, "slope_cm-1_per_GPa": 2.2, "kinetic_energy_and_motion": "V 53%, O 44%; shifts VO₄ groups"}, {"frequency_cm-1": 221, "symmetry": "B1u", "allowed_in": "infrared", "gruneisen_parameter": 0.62, "slope_cm-1_per_GPa": 1.0, "kinetic_energy_and_motion": "Ni 66%, O 27%"}, {"frequency_cm-1": 229, "symmetry": "B2u", "allowed_in": "infrared", "gruneisen_parameter": 0.78, "slope_cm-1_per_GPa": 1.2, "kinetic_energy_and_motion": "Ni 48%, O 28%, V 24%"}, {"frequency_cm-1": 234, "symmetry": "B3g", "allowed_in": "Raman", "gruneisen_parameter": 0.51, "slope_cm-1_per_GPa": 0.8, "kinetic_energy_and_motion": "O 72%"}, {"frequency_cm-1": 248, "symmetry": "B3u", "allowed_in": "infrared", "gruneisen_parameter": 1.86, "slope_cm-1_per_GPa": 3.2, "kinetic_energy_and_motion": "Ni 63%, O 26%"}, {"frequency_cm-1": 251, "symmetry": "Au", "allowed_in": "neither Raman nor infrared", "gruneisen_parameter": 1.86, "slope_cm-1_per_GPa": 3.3, "kinetic_energy_and_motion": "Ni 55%, O 29%, V 16%"}, {"frequency_cm-1": 258, "symmetry": "B3g", "allowed_in": "Raman", "gruneisen_parameter": 0.89, "slope_cm-1_per_GPa": 1.6, "kinetic_energy_and_motion": "Ni 35%, V 33%, O 32%"}, {"frequency_cm-1": 264, "symmetry": "B1u", "allowed_in": "infrared", "gruneisen_parameter": 0.94, "slope_cm-1_per_GPa": 1.8, "kinetic_energy_and_motion": "Ni 47%, O 29%, V 24%"}, {"frequency_cm-1": 273, "symmetry": "Ag", "allowed_in": "Raman", "gruneisen_parameter": 0.51, "slope_cm-1_per_GPa": 1.0, "kinetic_energy_and_motion": "O 58%, V 31%"}, {"frequency_cm-1": 280, "symmetry": "B1g", "allowed_in": "Raman", "gruneisen_parameter": 1.88, "slope_cm-1_per_GPa": 3.7, "kinetic_energy_and_motion": "O 92%; turns VO₄ groups"}, {"frequency_cm-1": 289, "symmetry": "B2g", "allowed_in": "Raman", "gruneisen_parameter": 1.97, "slope_cm-1_per_GPa": 4.0, "kinetic_energy_and_motion": "O 86%; turns VO₄ groups"}, {"frequency_cm-1": 298, "symmetry": "B2u", "allowed_in": "infrared", "gruneisen_parameter": 1.61, "slope_cm-1_per_GPa": 3.4, "kinetic_energy_and_motion": "Ni 54%, O 36%; stretches Ni–O"}, {"frequency_cm-1": 300, "symmetry": "B2g", "allowed_in": "Raman", "gruneisen_parameter": 1.77, "slope_cm-1_per_GPa": 3.7, "kinetic_energy_and_motion": "O 88%; turns VO₄ groups"}, {"frequency_cm-1": 308, "symmetry": "B1u", "allowed_in": "infrared", "gruneisen_parameter": 1.29, "slope_cm-1_per_GPa": 2.8, "kinetic_energy_and_motion": "Ni 69%, O 28%"}, {"frequency_cm-1": 316, "symmetry": "B3u", "allowed_in": "infrared", "gruneisen_parameter": 1.44, "slope_cm-1_per_GPa": 3.2, "kinetic_energy_and_motion": "O 87%; turns VO₄ groups"}, {"frequency_cm-1": 316, "symmetry": "Au", "allowed_in": "neither Raman nor infrared", "gruneisen_parameter": 1.49, "slope_cm-1_per_GPa": 3.3, "kinetic_energy_and_motion": "O 84%; turns VO₄ groups"}, {"frequency_cm-1": 325, "symmetry": "B1u", "allowed_in": "infrared", "gruneisen_parameter": 1.2, "slope_cm-1_per_GPa": 2.8, "kinetic_energy_and_motion": "O 54%, Ni 27%, V 19%; stretches Ni–O"}, {"frequency_cm-1": 327, "symmetry": "Ag", "allowed_in": "Raman", "gruneisen_parameter": 1.9, "slope_cm-1_per_GPa": 4.4, "kinetic_energy_and_motion": "O 59%, Ni 31%; stretches Ni–O"}, {"frequency_cm-1": 328, "symmetry": "B3g", "allowed_in": "Raman", "gruneisen_parameter": 2.23, "slope_cm-1_per_GPa": 5.2, "kinetic_energy_and_motion": "Ni 42%, O 41%, V 17%; stretches Ni–O"}, {"frequency_cm-1": 330, "symmetry": "B2u", "allowed_in": "infrared", "gruneisen_parameter": 1.14, "slope_cm-1_per_GPa": 2.6, "kinetic_energy_and_motion": "O 78%"}, {"frequency_cm-1": 331, "symmetry": "B1g", "allowed_in": "Raman", "gruneisen_parameter": 1.63, "slope_cm-1_per_GPa": 3.8, "kinetic_energy_and_motion": "O 82%, Ni 16%; stretches Ni–O"}, {"frequency_cm-1": 334, "symmetry": "B1u", "allowed_in": "infrared", "gruneisen_parameter": 1.07, "slope_cm-1_per_GPa": 2.5, "kinetic_energy_and_motion": "O 74%; bends VO₄ groups"}, {"frequency_cm-1": 334, "symmetry": "B2u", "allowed_in": "infrared", "gruneisen_parameter": 1.05, "slope_cm-1_per_GPa": 2.5, "kinetic_energy_and_motion": "O 66%, Ni 18%, V 16%"}, {"frequency_cm-1": 342, "symmetry": "B3u", "allowed_in": "infrared", "gruneisen_parameter": 1.7, "slope_cm-1_per_GPa": 4.1, "kinetic_energy_and_motion": "O 88%; turns VO₄ groups"}, {"frequency_cm-1": 355, "symmetry": "Ag", "allowed_in": "Raman", "gruneisen_parameter": 0.68, "slope_cm-1_per_GPa": 1.7, "kinetic_energy_and_motion": "O 97%; bends VO₄ groups"}, {"frequency_cm-1": 360, "symmetry": "B1g", "allowed_in": "Raman", "gruneisen_parameter": 1.64, "slope_cm-1_per_GPa": 4.2, "kinetic_energy_and_motion": "O 89%; bends VO₄ groups"}, {"frequency_cm-1": 363, "symmetry": "Au", "allowed_in": "neither Raman nor infrared", "gruneisen_parameter": 1.35, "slope_cm-1_per_GPa": 3.4, "kinetic_energy_and_motion": "O 92%; turns VO₄ groups"}, {"frequency_cm-1": 380, "symmetry": "B1u", "allowed_in": "infrared", "gruneisen_parameter": 1.48, "slope_cm-1_per_GPa": 4.0, "kinetic_energy_and_motion": "O 81%, Ni 18%; stretches Ni–O"}, {"frequency_cm-1": 381, "symmetry": "B3u", "allowed_in": "infrared", "gruneisen_parameter": 1.21, "slope_cm-1_per_GPa": 3.2, "kinetic_energy_and_motion": "O 91%; bends VO₄ groups"}, {"frequency_cm-1": 385, "symmetry": "B3g", "allowed_in": "Raman", "gruneisen_parameter": 0.93, "slope_cm-1_per_GPa": 2.5, "kinetic_energy_and_motion": "O 97%; bends VO₄ groups"}, {"frequency_cm-1": 404, "symmetry": "B3g", "allowed_in": "Raman", "gruneisen_parameter": 0.84, "slope_cm-1_per_GPa": 2.4, "kinetic_energy_and_motion": "O 90%; bends VO₄ groups"}, {"frequency_cm-1": 416, "symmetry": "Ag", "allowed_in": "Raman", "gruneisen_parameter": 0.67, "slope_cm-1_per_GPa": 2.0, "kinetic_energy_and_motion": "O 96%; bends VO₄ groups"}, {"frequency_cm-1": 417, "symmetry": "B1g", "allowed_in": "Raman", "gruneisen_parameter": 1.4, "slope_cm-1_per_GPa": 4.1, "kinetic_energy_and_motion": "O 86%; bends VO₄ groups"}, {"frequency_cm-1": 420, "symmetry": "B2u", "allowed_in": "infrared", "gruneisen_parameter": 0.84, "slope_cm-1_per_GPa": 2.5, "kinetic_energy_and_motion": "O 89%; bends VO₄ groups"}, {"frequency_cm-1": 426, "symmetry": "B3u", "allowed_in": "infrared", "gruneisen_parameter": 1.22, "slope_cm-1_per_GPa": 3.7, "kinetic_energy_and_motion": "O 86%; bends VO₄ groups"}, {"frequency_cm-1": 428, "symmetry": "Au", "allowed_in": "neither Raman nor infrared", "gruneisen_parameter": 0.99, "slope_cm-1_per_GPa": 3.0, "kinetic_energy_and_motion": "O 100%; bends VO₄ groups"}, {"frequency_cm-1": 455, "symmetry": "B2u", "allowed_in": "infrared", "gruneisen_parameter": 0.88, "slope_cm-1_per_GPa": 2.8, "kinetic_energy_and_motion": "O 86%; bends VO₄ groups"}, {"frequency_cm-1": 458, "symmetry": "B2g", "allowed_in": "Raman", "gruneisen_parameter": 0.9, "slope_cm-1_per_GPa": 2.9, "kinetic_energy_and_motion": "O 95%; bends VO₄ groups"}, {"frequency_cm-1": 461, "symmetry": "B2g", "allowed_in": "Raman", "gruneisen_parameter": 1.31, "slope_cm-1_per_GPa": 4.3, "kinetic_energy_and_motion": "O 96%; bends VO₄ groups"}, {"frequency_cm-1": 462, "symmetry": "B1u", "allowed_in": "infrared", "gruneisen_parameter": 0.97, "slope_cm-1_per_GPa": 3.2, "kinetic_energy_and_motion": "O 95%; bends VO₄ groups"}, {"frequency_cm-1": 464, "symmetry": "B3g", "allowed_in": "Raman", "gruneisen_parameter": 0.72, "slope_cm-1_per_GPa": 2.4, "kinetic_energy_and_motion": "O 92%; bends VO₄ groups"}, {"frequency_cm-1": 474, "symmetry": "Ag", "allowed_in": "Raman", "gruneisen_parameter": 0.76, "slope_cm-1_per_GPa": 2.5, "kinetic_energy_and_motion": "O 94%; bends VO₄ groups"}, {"frequency_cm-1": 483, "symmetry": "Au", "allowed_in": "neither Raman nor infrared", "gruneisen_parameter": 1.09, "slope_cm-1_per_GPa": 3.7, "kinetic_energy_and_motion": "O 94%; bends VO₄ groups"}, {"frequency_cm-1": 651, "symmetry": "B1u", "allowed_in": "infrared", "gruneisen_parameter": 1.27, "slope_cm-1_per_GPa": 5.8, "kinetic_energy_and_motion": "O 69%, V 31%; stretches V–O antisymmetrically"}, {"frequency_cm-1": 663, "symmetry": "B2u", "allowed_in": "infrared", "gruneisen_parameter": 1.29, "slope_cm-1_per_GPa": 6.0, "kinetic_energy_and_motion": "O 70%, V 30%; stretches V–O antisymmetrically"}, {"frequency_cm-1": 664, "symmetry": "Ag", "allowed_in": "Raman", "gruneisen_parameter": 1.25, "slope_cm-1_per_GPa": 5.8, "kinetic_energy_and_motion": "O 66%, V 33%; stretches V–O antisymmetrically"}, {"frequency_cm-1": 697, "symmetry": "B3g", "allowed_in": "Raman", "gruneisen_parameter": 1.09, "slope_cm-1_per_GPa": 5.3, "kinetic_energy_and_motion": "O 78%, V 21%; stretches V–O antisymmetrically"}, {"frequency_cm-1": 785, "symmetry": "B1g", "allowed_in": "Raman", "gruneisen_parameter": 0.61, "slope_cm-1_per_GPa": 3.4, "kinetic_energy_and_motion": "O 65%, V 35%; stretches V–O antisymmetrically"}, {"frequency_cm-1": 791, "symmetry": "B3u", "allowed_in": "infrared", "gruneisen_parameter": 0.52, "slope_cm-1_per_GPa": 2.9, "kinetic_energy_and_motion": "O 65%, V 35%; stretches V–O antisymmetrically"}, {"frequency_cm-1": 799, "symmetry": "B1u", "allowed_in": "infrared", "gruneisen_parameter": 0.89, "slope_cm-1_per_GPa": 5.0, "kinetic_energy_and_motion": "O 71%, V 29%; stretches V–O antisymmetrically"}, {"frequency_cm-1": 810, "symmetry": "B2g", "allowed_in": "Raman", "gruneisen_parameter": 0.59, "slope_cm-1_per_GPa": 3.4, "kinetic_energy_and_motion": "O 65%, V 35%; stretches V–O antisymmetrically"}, {"frequency_cm-1": 811, "symmetry": "Ag", "allowed_in": "Raman", "gruneisen_parameter": 0.8, "slope_cm-1_per_GPa": 4.5, "kinetic_energy_and_motion": "O 66%, V 34%; stretches V–O antisymmetrically"}, {"frequency_cm-1": 818, "symmetry": "Au", "allowed_in": "neither Raman nor infrared", "gruneisen_parameter": 0.52, "slope_cm-1_per_GPa": 3.0, "kinetic_energy_and_motion": "O 65%, V 35%; stretches V–O antisymmetrically"}, {"frequency_cm-1": 828, "symmetry": "B3g", "allowed_in": "Raman", "gruneisen_parameter": 0.84, "slope_cm-1_per_GPa": 4.9, "kinetic_energy_and_motion": "O 76%, V 24%; stretches V–O"}, {"frequency_cm-1": 834, "symmetry": "B2u", "allowed_in": "infrared", "gruneisen_parameter": 0.69, "slope_cm-1_per_GPa": 4.0, "kinetic_energy_and_motion": "O 93%; stretches V–O"}, {"frequency_cm-1": 839, "symmetry": "B1u", "allowed_in": "infrared", "gruneisen_parameter": 0.47, "slope_cm-1_per_GPa": 2.8, "kinetic_energy_and_motion": "O 94%; stretches V–O"}, {"frequency_cm-1": 851, "symmetry": "Ag", "allowed_in": "Raman", "gruneisen_parameter": 0.5, "slope_cm-1_per_GPa": 3.0, "kinetic_energy_and_motion": "O 97%; stretches V–O symmetrically"}, {"frequency_cm-1": 854, "symmetry": "B3g", "allowed_in": "Raman", "gruneisen_parameter": 0.44, "slope_cm-1_per_GPa": 2.6, "kinetic_energy_and_motion": "O 84%, V 16%; stretches V–O"}, {"frequency_cm-1": 891, "symmetry": "B2u", "allowed_in": "infrared", "gruneisen_parameter": 0.5, "slope_cm-1_per_GPa": 3.1, "kinetic_energy_and_motion": "O 74%, V 26%; stretches V–O antisymmetrically"}], "bulk_modulus_GPa": 142, "percent_change_of_axes_for_1_percent_of_volume": {"a": 0.37, "b": 0.3, "c": 0.33}}, "measured": ["Measured: bulk modulus 139 GPa (orthorhombic kagome staircase, 300 K, high-pressure synchrotron powder XRD).", "Measured: bulk modulus 143 GPa (powder, high-pressure X-ray diffraction to 7.6 GPa)."], "structure": {"cell": {"a": 5.92, "b": 11.402, "c": 8.238}, "sites": [["Ni", "4a", 0, 0, 0], ["Ni", "8e", 0.25, 0.1304, 0.25], ["V", "8f", 0, 0.124, 0.6188], ["O", "8f", 0, -0.0004, 0.2459], ["O", "8f", 0, 0.2489, 0.2298], ["O", "16g", 0.2338, 0.1187, 0.4992]], "relaxed_in": "r²SCAN+U (U = 2.4 eV on Ni and 1 eV on V)", "starting_structure": "a measured one from the Crystallography Open Database"}, "ground_state": {"method": "r²SCAN+U", "program": "dft", "energy_above_hull_meV_per_atom": 0, "magnetic_order": "ferrimagnetic", "kind_of_order_is_decided_in_this_method": false}, "notes_on_the_results": {"notes": ["A separate calculation of its harmonic spectrum, by frozen waves, found no imaginary mode at its own wavevectors.", "The remaining notes are on the crystal's structure and ground state.", "The magnetic order is undecided, since the lowest states are too close to rank with confidence.", "The gap depends on the order: in r²SCAN+U and on the same k-points, another state, with opposed spins and no net moment, has a gap that is 0.07 eV wider."]}, "run_times": {"this_property": ["r²SCAN+U relaxation in a fixed cell, 7 runs (26 atoms, 160 k-points, spin-polarised): from 55 s (3 steps) to 1.7 min (5 steps) on 16 vCPUs (AMD EPYC), summing to 9.0 min.", "r²SCAN+U finite-difference Γ-point phonons with their ground state, 3 runs (26 atoms, 60 k-points, spin-polarised): 34 to 38 min each on 16 vCPUs (AMD EPYC), summing to 1.8 h.", "Together these used 31 vCPU-hours."]}}